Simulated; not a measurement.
{"formula": "Sc3Zn5", "space_group": "I4/mmm", "property": "surface energy and work function", "of": {"face": "(1 1 4)", "termination": "Sc2Zn3, with ScZn2 at 0.15 Å beneath it as cut"}, "method": {"name": "r²SCAN on a slab", "program": "dft", "known_error": "In our r²SCAN tests, work functions were 0.2 eV too low on average and up to 0.7 (37 faces of 16 crystals), and five elements' mean surface energies within 21% of measurement; compounds' are untested."}, "notes": ["The surface stress is rough: in our test on one face of a metal, it went from 0.8 to 1.9 N/m with the mesh and the thickness.", "The slab is bare and stoichiometric. A learned potential (PET-OMat) chose its cut and starting positions, from which r²SCAN relaxed it. A reconstruction may have been missed, and no other thickness was tried."], "structure": {"cell": {"a": 4.517, "c": 13.344}, "sites": [["Sc", "2a", 0, 0, 0], ["Sc", "4e", 0, 0, 0.2624], ["Zn", "2b", 0, 0, 0.5], ["Zn", "8g", 0, 0.5, 0.1164]], "relaxed_in": "r²SCAN", "starting_structure": "a calculated one from the Alexandria database", "slab": {"atoms": 40, "thickness_A": 11.5, "surface_cell": {"a": 6.39, "b": 9.77, "gamma": 70.9}}}, "values": {"surface_energy_J_per_m2": 1.43, "work_function_eV": 4.01, "tensile_surface_stress_averaged_over_directions_N_per_m": 1.4, "outer_atoms_move_out_from_slab_middle_A": {"Sc": 0.07, "Zn": {"least": -0.21, "greatest": 0.08}}}, "ground_state": {"method": "r²SCAN", "program": "dft", "energy_above_hull_meV_per_atom": 46, "magnetic_order": "none"}, "notes_on_the_results": {"notes": ["The cut breaks 27.1 Sc–Zn (2.74 to 3.19 Å), 16.9 Zn–Zn (2.74 to 3.19 Å) and 6.8 Sc–Sc (3.21 to 3.50 Å) bonds per nm², for the two new faces together."]}, "run_times": {"this_property": ["The learned potential PET-OMat, first guess at the structure, which DFT may not use (8 atoms): 13 s on 4 vCPUs (AMD EPYC).", "The learned potential PET-OMat, screening and relaxations of candidate slabs, 4 runs (at most 112 atoms): from 32 s (1 face) to 3.0 min (14 faces) on 16 vCPUs, summing to 5.2 min.", "r²SCAN relaxation in a fixed cell, 5 runs (cell with vacuum): from 9 s (16 atoms, 64 k-points, 4 steps) to 2.1 min (48 atoms, 24 k-points, 5 steps) on 16 vCPUs, summing to 5.1 min.", "r²SCAN single point, 8 runs: from 19 s (16 atoms, 768 k-points) to 2.9 min (48 atoms, 48 k-points, cell with vacuum) on 16 vCPUs, summing to 10 min.", "r²SCAN single point, 2 runs: 46 s (8 atoms, 1,440 k-points) and 1.7 min (16 atoms, 144 k-points, cell with vacuum) on 4 vCPUs (Intel Xeon).", "Together these used 5.6 vCPU-hours.", "These runs were for 5 cuts of its faces together."]}}